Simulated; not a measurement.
{"formula": "AsS2", "space_group": "C2", "property": "Raman spectrum", "method": {"name": "harmonic modes at Γ, from force constants by displacements in r²SCAN+rVV10, and Born charges and Raman tensors by perturbation theory in r²SCAN, with Placzek's formula for a powder's areas at 532 nm and 300 K, off resonance", "program": "The DFT code, with our own scripts for the modes, their symmetries and their areas", "known_error": "In our tests on 40 insulators, half of 110 measured Raman lines were met within 1.4%, and nine in ten within 7%; the line of largest area was the one that is measured strongest in 8 of 10 crystals (whose spectra we took from memory), and no efficiency was set against a measured one."}, "notes": ["Strongest means of largest area. Widths aren't calculated, and a narrow line may stand taller.", "Only a few kinds of bond are examined in naming a mode's motion, so it may also stretch others.", "Polar modes are given at their transverse frequencies, with only the Raman area that is scattered within about 15 cm⁻¹ of those. Their longitudinal and oblique waves scatter at other frequencies, and are left out of the lines, the total and the shares.", "Stability away from Γ wasn't calculated.", "The remaining notes are on the crystal's structure and ground state.", "The gap in r²SCAN+rVV10 is typically 20 to 30% too narrow, by our tests."], "caution": "Some of these results are doubtful; see the notes after them.", "values": {"lines_allowed_by_symmetry": 33, "strongest_line_cm-1": 161, "strongest_line_percent_of_area": 21, "strongest_line_efficiency_1e-9_per_cm_per_sr": 3900, "total_efficiency_1e-9_per_cm_per_sr": 19000, "lines": [{"frequency_cm-1": 35, "symmetry": "A", "area_percent_of_strongest": null, "kinetic_energy_and_motion": "As 56%, S 44%"}, {"frequency_cm-1": 36, "symmetry": "B", "area_percent_of_strongest": null, "kinetic_energy_and_motion": "As 53%, S 47%"}, {"frequency_cm-1": 66, "symmetry": "B", "area_percent_of_strongest": 1, "kinetic_energy_and_motion": "As 57%, S 43%"}, {"frequency_cm-1": 84, "symmetry": "A", "area_percent_of_strongest": 2, "kinetic_energy_and_motion": "As 66%, S 34%"}, {"frequency_cm-1": 95, "symmetry": "A", "area_percent_of_strongest": 19, "kinetic_energy_and_motion": "As 68%, S 32%"}, {"frequency_cm-1": 96, "symmetry": "B", "area_percent_of_strongest": 36, "kinetic_energy_and_motion": "S 81%, As 19%"}, {"frequency_cm-1": 98, "symmetry": "B", "area_percent_of_strongest": 4, "kinetic_energy_and_motion": "S 72%, As 28%"}, {"frequency_cm-1": 113, "symmetry": "B", "area_percent_of_strongest": "<1", "kinetic_energy_and_motion": "As 58%, S 42%"}, {"frequency_cm-1": 123, "symmetry": "B", "area_percent_of_strongest": 2, "kinetic_energy_and_motion": "As 50%, S 50%"}, {"frequency_cm-1": 137, "symmetry": "A", "area_percent_of_strongest": 3, "kinetic_energy_and_motion": "S 89%"}, {"frequency_cm-1": 141, "symmetry": "A", "area_percent_of_strongest": 29, "kinetic_energy_and_motion": "S 86%"}, {"frequency_cm-1": 161, "symmetry": "A", "area_percent_of_strongest": 100, "kinetic_energy_and_motion": "S 59%, As 41%"}, {"frequency_cm-1": 164, "symmetry": "A", "area_percent_of_strongest": 8, "kinetic_energy_and_motion": "S 62%, As 38%"}, {"frequency_cm-1": 186, "symmetry": "A", "area_percent_of_strongest": 27, "kinetic_energy_and_motion": "As 65%, S 35%"}, {"frequency_cm-1": 189, "symmetry": "B", "area_percent_of_strongest": 7, "kinetic_energy_and_motion": "S 77%, As 23%"}, {"frequency_cm-1": 192, "symmetry": "B", "area_percent_of_strongest": 12, "kinetic_energy_and_motion": "S 73%, As 27%"}, {"frequency_cm-1": 193, "symmetry": "A", "area_percent_of_strongest": 6, "kinetic_energy_and_motion": "As 66%, S 34%"}, {"frequency_cm-1": 200, "symmetry": "B", "area_percent_of_strongest": 15, "kinetic_energy_and_motion": "S 83%, As 17%"}, {"frequency_cm-1": 201, "symmetry": "B", "area_percent_of_strongest": 6, "kinetic_energy_and_motion": "S 91%"}, {"frequency_cm-1": 280, "symmetry": "A", "area_percent_of_strongest": 17, "kinetic_energy_and_motion": "S 78%, As 22%"}, {"frequency_cm-1": 285, "symmetry": "A", "area_percent_of_strongest": 12, "kinetic_energy_and_motion": "S 76%, As 24%"}, {"frequency_cm-1": 296, "symmetry": "B", "area_percent_of_strongest": 5, "kinetic_energy_and_motion": "S 76%, As 24%"}, {"frequency_cm-1": 300, "symmetry": "B", "area_percent_of_strongest": 6, "kinetic_energy_and_motion": "S 80%, As 20%"}, {"frequency_cm-1": 313, "symmetry": "B", "area_percent_of_strongest": 4, "kinetic_energy_and_motion": "S 80%, As 20%"}, {"frequency_cm-1": 317, "symmetry": "B", "area_percent_of_strongest": 4, "kinetic_energy_and_motion": "S 80%, As 20%"}, {"frequency_cm-1": 333, "symmetry": "A", "area_percent_of_strongest": 32, "kinetic_energy_and_motion": "S 83%, As 17%"}, {"frequency_cm-1": 337, "symmetry": "A", "area_percent_of_strongest": 14, "kinetic_energy_and_motion": "S 83%, As 17%"}, {"frequency_cm-1": 361, "symmetry": "A", "area_percent_of_strongest": 48, "kinetic_energy_and_motion": "S 81%, As 19%"}, {"frequency_cm-1": 367, "symmetry": "A", "area_percent_of_strongest": 48, "kinetic_energy_and_motion": "S 81%, As 19%"}, {"frequency_cm-1": 381, "symmetry": "B", "area_percent_of_strongest": 2, "kinetic_energy_and_motion": "S 67%, As 33%"}, {"frequency_cm-1": 391, "symmetry": "B", "area_percent_of_strongest": "<1", "kinetic_energy_and_motion": "S 68%, As 32%"}, {"frequency_cm-1": 485, "symmetry": "A", "area_percent_of_strongest": 2, "kinetic_energy_and_motion": "S 100%; stretches S–S"}, {"frequency_cm-1": 493, "symmetry": "A", "area_percent_of_strongest": 4, "kinetic_energy_and_motion": "S 100%; stretches S–S"}], "optical_modes_by_where_symmetry_allows_them": {"Raman and infrared": "17A + 16B"}, "mean_electronic_permittivity": 7.21}, "structure": {"cell": {"a": 14.36, "b": 4.114, "c": 11.344, "beta": 122.79}, "sites": [["As", "4c", 0.1321, 0, 0.4415], ["As", "4c", 0.1837, 0.9013, 0.0598], ["S", "4c", 0.031, 0.2404, 0.9368], ["S", "4c", 0.0848, 0.3411, 0.5635], ["S", "4c", 0.1711, 0.7656, 0.8589], ["S", "4c", 0.207, 0.3655, 0.3583]], "relaxed_in": "r²SCAN+rVV10", "starting_structure": "a calculated one from the Open Quantum Materials Database"}, "ground_state": {"method": "r²SCAN+rVV10", "program": "dft", "energy_above_hull_meV_per_atom": 16, "magnetic_order": "none"}, "notes_on_the_results": {"notes": ["Its lines under 50 cm⁻¹ aren't counted among the strongest, in the shares or in the efficiencies. They lie close to the laser's own line, and their areas go nearly as the inverse square of an unsure frequency. As calculated, and in percent of the strongest line above 50 cm⁻¹, those areas are 3 at 35 and 3 at 36 cm⁻¹.", "In the vibration at 161 cm⁻¹, with the largest move of an atom taken as 0.1 Å, the first-order changes of length include −0.01 to +0.04 Å for As–S (2.26 to 2.33 Å long, and changing most at 2.32).", "For the three strongest lines above 50 cm⁻¹, the sites with at least 15% of the kinetic energy are: As1 (24%), S1 (19%), S2 (19%) and As2 (17%) in the A line at 161 cm⁻¹; S3 (76%) and As2 (19%) in the A line at 367 cm⁻¹; S4 (74%) and As1 (19%) in the A line at 361 cm⁻¹. An element's sites are numbered in the structure's order.", "With a least direct gap of only 2.17 eV in r²SCAN+rVV10, the Raman strengths are rough, and in our test a gap of 1.2 eV gave ZnO the wrong strongest line. They grow fast as a gap narrows, so any error in the gap shows in them, and a laser of 2.33 eV that is near the real gap, or above it, gives other strengths, by resonance."]}, "run_times": {"this_property": ["r²SCAN+rVV10 finite-difference Γ-point phonons with their ground state (12 atoms, 81 k-points): 2.6 min on 16 vCPUs (AMD EPYC).", "r²SCAN DFPT permittivity and Born charges with their ground state (12 atoms, 81 k-points, further k-points of its own for the field's response): 47 s on 16 vCPUs (AMD EPYC).", "r²SCAN DFPT Raman tensors and χ⁽²⁾ with their ground state (12 atoms, 72 k-points, 324-point k-mesh for the density and further k-points of its own for the field's response): 3.2 min on 16 vCPUs (AMD EPYC).", "Together these used 1.7 vCPU-hours."]}}